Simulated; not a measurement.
{"series": "The hops that limit the travel of guests between the sites in bixbyite Sc2O3, at the charge +1", "what_changes": "the guest", "about": "These values are gathered from the members' own records, and the series may have further members that aren't given here. A pair of members is compared in the methods that have both. The methods disagree on it if two put it in opposite orders, each by more than any stated margin, and it's otherwise too close to tell if one is within that margin. Signs are counted likewise. A percentage is null where the mean size is within the margin. Agreement between methods doesn't show that they're right.", "quantities": [{"quantity": "the migration volume, in Å³", "methods_and_checks": ["Plane-wave PAW DFT, from supercells' stresses, with each method on its own lattice. This kind missed its check against measurements. The main methods missed five measured migration volumes, all small, by 93% of their mean size on average. Only one was in a host with a gap, germanium, where r²SCAN has the right sign but over twice the size. No saddle's anisotropy was checked. A migration volume can depend on the supercell's size, mostly in oxides and Ge. In r²SCAN a larger supercell changed 13 of 77 migration volumes by over 10% and 0.5 Å³, with a median of 19% among those. Ten of them were among the 32 in oxides, and two among the five in Ge."], "members": [{"member": "an interstitial Ag"}, {"member": "an interstitial Au"}, {"member": "an interstitial Br"}, {"member": "an interstitial Cl", "note": "The atom that moves most is O. In its lowest form the added Cl has taken a site of O, and the atom between the sites is the O that it ousted."}, {"member": "an interstitial Co"}, {"member": "an interstitial Cu"}, {"member": "an interstitial Fe"}, {"member": "an interstitial Ga", "note": "The atom that moves most is O."}, {"member": "an interstitial H"}, {"member": "an interstitial In"}, {"member": "an interstitial K", "note": "The atom that moves most is Sc."}, {"member": "an interstitial Li", "HSE06": 0.0}, {"member": "an interstitial Na"}, {"member": "an interstitial Ru"}, {"member": "an interstitial Sb"}]}]}